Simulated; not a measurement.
{"formula": "Nb2Co4Zn3", "space_group": "C2/m", "property": "orbital make-up of the electronic states", "method": {"name": "r²SCAN, with Löwdin's projections of the states", "program": "our DFT code", "known_error": "In our tests on 61 crystals, our DFT code and VASP agreed within 0.05 eV on a centre and 1 point on a share nine times in ten, but another choice of orbitals often changes a share by 10 to 60% of itself, and typically moves a centre by 0.1 eV, or by 0.3 for an early metal's d and 0.7 for a metal's p."}, "notes": ["Our DFT code projects the states on free atoms' orbitals, made orthogonal by Löwdin's method, and our own script averages over energy, so counts and shares are approximate.", "A shell's centre is the mean energy of the middle 80% of its filled states, over all its element's atoms, and its marks are the means around their 10% and 90% points. Its count includes its share of the bonds, so a formally empty shell has one too.", "In our tests against measurement (in arXiv:1505.05245 and arXiv:2007.11150), r²SCAN put the d states of Zn and Cd 1.6 to 3.2 eV too high.", "Energies are from the Fermi level, and states are counted down to −12 eV, or −17 for Nb 4d and Zn 3d. A shell may have gaps between its marks, so its centre is a mean and needn't be a level. Weight in a distant band can pull a mark far out, and the centre too.", "Densities of states are of both spins, and are converged to about 5%, except beside narrow peaks and in dips. Those at the Fermi level are averaged over about 0.1 eV, so beside a steep edge they take in its tail.", "The rest of the states lies in shells that aren't named, such as most elements' outer s, or in no orbital, as between the atoms. Most metals' empty p shells aren't projected on, so their neighbours' counts and shares take in part of that weight.", "The remaining notes are on the crystal's structure and ground state.", "r²SCAN puts the magnetic metals Cr, Fe and Co too low in energy beside many of their compounds, so one that has been made can seem unstable, most of all where that element is among its competing phases.", "r²SCAN can give a metal moments that are too large, or that the real one lacks, and can choose the wrong order."], "caution": "The crystal's structure or ground state is in some doubt; see the notes after the results.", "values": {"filled_shells": {"Nb 4d": {"electrons_per_atom": 4.7, "centre_eV": -3.03, "lower_mark_eV": -5.9, "upper_mark_eV": -1.1}, "Co 3d": {"electrons_per_atom": 7.8, "centre_eV": -2.75, "lower_mark_eV": -4.4, "upper_mark_eV": -1.4}, "Zn 3d": {"electrons_per_atom": 9.9, "centre_eV": -7.66, "lower_mark_eV": -8.1, "upper_mark_eV": -7.1}}, "states_at_the_fermi_level_per_eV_per_atom": 0.33, "mean_states_per_eV_per_atom_in_ranges_from_the_fermi_level": {"−1.5 to 0 eV": 0.44, "−0.3 to 0 eV": 0.24, "0 to 0.3 eV": 0.67, "0 to 1.5 eV": 0.88}, "shares_at_the_fermi_level_percent": {"Co 3d": 49, "Nb 4d": 35, "Zn 3d": 1, "the rest": 15}, "states_at_the_fermi_level_per_eV_per_atom_of_its_element": {"Nb 4d": 0.51, "Co 3d": 0.36, "Zn 3d": 0.011}}, "structure": {"cell": {"a": 7.175, "b": 4.247, "c": 7.793, "beta": 88.02}, "sites": [["Nb", "4i", 0.3348, 0, 0.7855], ["Co", "4i", 0, 0, 0.3418], ["Co", "4i", 0.333, 0, 0.1094], ["Zn", "2a", 0, 0, 0], ["Zn", "4i", 0.3313, 0, 0.4328]], "relaxed_in": "r²SCAN", "starting_structure": "a calculated one from the Alexandria database"}, "ground_state": {"method": "r²SCAN", "program": "our DFT code", "energy_above_hull_meV_per_atom": 55, "magnetic_order": "antiferromagnetic"}, "notes_on_the_results": {"notes": ["Within 1.5 eV of the Fermi level the density of states, per eV and atom and averaged over about 0.1 eV, is highest (1.28) at +0.90 eV. Within 1.5 eV of the Fermi level it is lowest (0.24) at −0.15 eV.", "The remaining notes are on the crystal's structure and ground state.", "Against the structure on which the magnetic orders were first compared, the lowest one's relaxation strains the crystal by up to 2.2%."]}, "run_times": {"this_property": ["Our DFT code, r²SCAN single point with density of states (18 atoms, 486 k-points, 2,560-point k-mesh for the density of states, spin-polarised): 3.6 min on 16 vCPUs (AMD EPYC)."]}}